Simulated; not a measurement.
{"formula": "KIn(TeO3)2", "space_group": "Pnma", "property": "relaxed structure and ground state", "method": {"name": "r²SCAN", "program": "VASP 6.6.1", "in_general": "The crystal is relaxed with density functional theory in VASP, a plane-wave PAW code, using r²SCAN, a meta-GGA functional, with spin. DFT starts from a learned potential's guess (PET-MAD or PET-OMat) where that lies near the starting structure, and from the starting structure too where the guess goes far. A few collinear magnetic orders are tried wherever a moment survives, and the relaxation keeps the starting symmetry unless such an order lowers it. All this is at 0 K, for perfectly ordered crystals, without zero-point energy, spin–orbit coupling, a Hubbard U or long-range dispersion forces. VASP gives the energies, forces and stresses, and our own optimiser moves the atoms and the cell, with the stress corrected for the finite cutoff."}, "structure": {"cell": {"a": 13.392, "b": 5.844, "c": 8.327}, "sites": [["K", "4c", 0.1285, 0.25, 0.0019], ["In", "4c", 0.4061, 0.25, 0.7899], ["Te", "4c", 0.1979, 0.25, 0.5129], ["Te", "4c", 0.4257, 0.25, 0.2135], ["O", "4c", 0.3361, 0.25, 0.5541], ["O", "4c", 0.4877, 0.25, 0.0123], ["O", "8d", 0.0047, 0.5082, 0.8059], ["O", "8d", 0.2027, 0.0053, 0.3685]], "relaxed_in": "r²SCAN", "starting_structure": "a measured one from the Crystallography Open Database", "before_relaxation": {"space_group": "Pnma", "cell": {"a": 13.304, "b": 5.834, "c": 8.251}, "sites": [["K", "4c", 0.1306, 0.25, 0.005], ["In", "4c", 0.4074, 0.25, 0.7878], ["Te", "4c", 0.1974, 0.25, 0.5109], ["Te", "4c", 0.4248, 0.25, 0.214], ["O", "4c", 0.3361, 0.25, 0.5518], ["O", "4c", 0.4877, 0.25, 0.0118], ["O", "8d", 0.006, 0.5072, 0.8063], ["O", "8d", 0.2014, 0.0056, 0.3662]]}}, "values": {"volume_Å3_per_atom": 16.29, "density_g_per_cm3": 5.15, "formation_energy_eV_per_atom": -1.51, "cohesive_energy_eV_per_atom": 3.97, "band_gap_eV": 3.34, "least_direct_gap_eV": 3.34, "magnetic_order": "none"}, "measured": ["Measured at 298 K: a = 13.304 Å, b = 5.834 Å and c = 8.251 Å (Bae et al., Inorganic Chemistry, 2014; COD 4341255). The relaxed volume is 1.8% larger. In the measured cell, the relaxed fractional coordinates put every atom within 0.04 Å of its measured place."], "notes_on_the_results": {"notes": ["Relaxed KIn(TeO₃)₂: space group Pnma, 40 atoms in the primitive cell, 16.29 Å³ per atom, 5.15 g/cm³", "Neighbours: K has 10 O (8 at 2.77 to 2.99 and 2 at 3.51 Å) [1 more O at 3.94 Å]. In has 6 O at 2.15 to 2.19 Å [InO₆ octahedron, angles 86 to 95°]. Te1 and Te2 have 3 O at 1.86 to 1.88 Å [TeO₃ trigonal pyramid]. O1 and O3 have 1 Te at 1.86 to 1.88 Å, 1 In at 2.16 to 2.18 Å (Te–O–In 126 to 133°) and 2 K at 2.77 to 2.99 Å. O2 has 1 Te at 1.87 Å and 1 In at 2.15 Å (Te–O–In 123°). O4 has 1 Te at 1.87 Å, 1 In at 2.19 Å (Te–O–In 134°) and 2 K at 2.93 and 3.51 Å. The shortest K–Te distance is 3.60 Å and K–In 3.81 Å.", "Formation energy: −1.510 eV per atom, from bcc K (space group Im-3m), tetragonal In (space group I4/mmm), trigonal Te (space group P3_121) and O₂ molecules.", "Magnetism: no moments survive from a start with parallel spins.", "Band gap (r²SCAN): 3.34 eV, direct, at Γ."]}, "run_times": {"this_calculation": ["The learned potential PET-MAD, first guess at the structure, which DFT may not use (40 atoms): 16 s on 4 vCPUs (AMD EPYC).", "VASP, r²SCAN single point (40 atoms, 8 k-points, spin-polarised, light settings): 27 min on 4 vCPUs (AMD EPYC).", "VASP, r²SCAN single point (40 atoms, 36 k-points): 11 min on 16 vCPUs (AMD EPYC).", "The learned potential PET-OMat, finite-difference Hessian to precondition DFT's relaxation (40 atoms): 12 s on 4 vCPUs (AMD EPYC).", "VASP, r²SCAN relaxation (40 atoms, 8 k-points, 5 steps): 23 min on 16 vCPUs (AMD EPYC).", "VASP, r²SCAN single point with band energies (40 atoms, 18 k-points, bands at 87 k-points): 54 min on 16 vCPUs (AMD EPYC).", "Together these used 25 vCPU-hours."]}}